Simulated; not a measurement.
{"formula": "NbO2", "space_group": "I4_1/a", "property": "the elastic constants, and the bulk, shear and Young's moduli", "method": {"name": "small strains, starting from the crystal as relaxed in vdW-DF-cx", "program": "VASP 6.6.1", "run_in": "vdW-DF-cx", "as_run": ["VASP strained the relaxed crystal, in vdW-DF-cx."], "in_general": "The cell is strained slightly along each independent direction, its atoms are relaxed, and the elastic constants are read from the stresses, in the ground state's own method and magnetic order. The moduli are Hill's means for a dense polycrystal at 0 K. They say how a perfect crystal gives at first, and nothing of when it yields or breaks. Our DFT code, VASP or ABINIT gives the forces and stresses, and our own scripts fit the constants to them. Outside our DFT code they also relax the atoms, and they correct VASP's stress for its cutoff."}, "notes": ["VASP strained the relaxed crystal, in vdW-DF-cx."], "values": {"bulk_modulus_in_GPa": null, "shear_modulus_in_GPa": null, "Young's_modulus_in_GPa": null}, "structure": {"origin_choice": 2, "cell": {"a": 13.665, "c": 6.005}, "sites": [["Nb", "16f", 0.113, 0.1231, 0.474], ["Nb", "16f", 0.1249, 0.3832, 0.2214], ["O", "16f", 0.0131, 0.3733, -0.0158], ["O", "16f", 0.0276, 0.3765, 0.5063], ["O", "16f", 0.1248, 0.0237, 0.7484], ["O", "16f", 0.1256, 0.0125, 0.2563]], "relaxed_in": "vdW-DF-cx", "starting_structure": "a measured one from the Crystallography Open Database"}, "notes_on_the_results": {"notes": ["Stiffness: no result. A strained cell's calculation didn't finish."]}, "run_times": {"this_calculation": ["The learned potential PET-OMat, finite-difference Hessian to precondition DFT's relaxation (48 atoms): 23 s on 4 vCPUs (AMD EPYC).", "VASP, vdW-DF-cx relaxation in a fixed cell for the elastic constants, unfinished (48 atoms, 8×8×8 k-mesh): 10 h on 32 vCPUs (AMD EPYC).", "Together these used 320 vCPU-hours."]}}